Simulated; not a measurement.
{"formula": "Ag3Bi3AlS8", "space_group": "R-3m", "property": "Bader charges", "method": {"name": "r²SCAN, with Bader's analysis of the density", "program": "our DFT code", "known_error": "In our tests on over 100 crystals, our DFT code's and VASP's mean charges of an element differed by 0.01 e in the median, and by about 0.3 e at most, in perchlorates, where our DFT code's match a calculation with all the electrons."}, "notes": ["Sites are numbered by element in the order of the structure's list, and are given only where an element's atoms differ by 0.05 e or more.", "A Bader charge is not an oxidation state: in a salt it's usually smaller, and in an alloy it also counts how the atoms share the space.", "Our own script averages the atoms' charges, and gives any maximum of the density on a bond between two like atoms of a non-metal or metalloid to those atoms.", "Electrons between the atoms, as in an electride, count as an atom's unless the density has a maximum there.", "The values leave out spin–orbit coupling."], "values": {"mean_charges_e": {"Ag": 0.53, "Bi": 1.33, "Al": 2.33, "S": -0.99}, "charges_of_unlike_sites_e": {"S1": -0.87, "S2": -1.03}, "mean_basin_volumes_Å3": {"Ag": 18.2, "Bi": 21.8, "Al": 5.0, "S": 25.7}}, "structure": {"cell": {"a": 7.823, "c": 18.913}, "sites": [["Ag", "9d", 0.5, 0, 0.5], ["Bi", "9e", 0.5, 0, 0], ["Al", "3a", 0, 0, 0], ["S", "6c", 0, 0, 0.2467], ["S", "18h", 0.1474, 0.8526, 0.0778]], "relaxed_in": "r²SCAN", "starting_structure": "a calculated one from the Alexandria database"}, "ground_state": {"method": "r²SCAN", "program": "our DFT code", "energy_above_hull_meV_per_atom": 58, "magnetic_order": "none"}, "notes_on_the_results": {"notes": ["The remaining notes are on the crystal's structure and ground state.", "The ground state's Fermi level lies about 0.4 eV below a gap of about 1.0 eV, with 1 hole between them for every 15 atoms."]}, "run_times": {"this_property": ["Our DFT code, r²SCAN single point with Bader charges (15 atoms, 7×7×7 k-mesh): 11 s on 16 vCPUs (AMD EPYC)."]}}